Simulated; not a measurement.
{"formula": "Ta3Al", "space_group": "Pm-3n", "property": "optical response and colour of a metal", "method": {"name": "r²SCAN", "program": "dft", "known_error": "In our tests on 21 metals, its reflectance near 633 nm missed the measured one by 4 percentage points in the median, but by 19 to 28 in copper, TiN and AuAl₂, and in an earlier test by 38 in VN."}, "notes": ["The spectrum is that of independent particles, without local fields or spin–orbit coupling. The free electrons' damping isn't calculated, but taken as 0.1 eV. The transitions between bands are smeared by 0.1 eV, and their lifetimes, which would smooth peaks and dips, are left out.", "A reflectance is a flat surface's at normal incidence, and the colour is that of its mirror reflection in daylight. They and ε are means over polarisations. The film is free-standing and has that mean ε, and the sunlight is AM1.5G. The sphere is far smaller than the wavelength, and a value for a range is a mean over photon energy.", "The lowest plasmon is taken as the first energy at which ε₁ rises through zero with an ε₂ under 2, or under 5 if that zero is sharp. The strongest peak of energy loss can lie far higher. Over 8 eV ε₁ often grazes zero, so the plasmon can be many eV wide, and another zero could have counted. Its energy hasn't been tested against measurement."], "structure": {"cell": {"a": 5.181}, "sites": [["Ta", "6c", 0.25, 0, 0.5], ["Al", "2a", 0, 0, 0]], "relaxed_in": "r²SCAN", "starting_structure": "a calculated one from the Alexandria database"}, "values": {"unscreened_plasma_energy_of_free_electrons_eV": 4.6, "lowest_plasmon_eV": 19.71, "interband_onset_eV": null, "reflectance_percent": {"450 nm": 57, "550 nm": 60, "633 nm": 59, "650 nm": 58}, "permittivity_at_633_nm": {"ε1": 1.9, "ε2": 29}, "interband_ε2": {"0.5 eV": 83, "0.75 eV": 44, "1 eV": 19, "1.25 eV": 25, "1.5 eV": 28, "2 eV": 29, "3 eV": 15, "5 eV": 9.6}, "colour_CIELAB": {"L*": 82, "a*": -2, "b*": 3, "C*": 4}, "sunlight_absorbed_by_an_opaque_piece_percent": 39, "daylight_through_a_10_nm_film_percent": 16, "absorption_of_a_small_sphere_in_water_um2_per_um3": {"400 to 700 nm": 13, "700 to 1350 nm": 5.0}, "mean_interband_ε2_from_800_to_2500_nm": 34}, "ground_state": {"method": "r²SCAN", "program": "dft", "energy_above_hull_meV_per_atom": 76, "magnetic_order": "none"}, "notes_on_the_results": {"notes": ["The mean ε₁ first rises through zero at 1.17 eV, but with an ε₂ of 23 that is too damped to count as a plasmon. The lowest zero that is sharp, or has little loss, is the plasmon at 19.71 eV.", "Up to 8 eV, the mean ε₂ of the transitions between bands has local peaks of 29 at 1.9 eV, 12 at 5.4 eV and 8.5 at 6.7 eV. It is already over 1 at 0.3 eV, the lowest energy that is looked at, so no onset is given. A clear window, in which it stays under 1 just above the plasmon, is looked for only where the plasmon lies under 5 eV.", "Between 0.5 and 5 eV, a small sphere of it in water absorbs with its most prominent peak at 4.76 eV, where its cross-section for each volume is 54 μm² per μm³ and ε is −1.1 + 8.8i. The sphere's plasmon needs ε₁ near −3.5 and a small ε₂.", "The remaining notes are on the crystal's structure and ground state.", "Another structure of this formula, one from Alexandria in space group Cmcm, lies 38 meV per atom below the crystal."]}, "run_times": {"this_property": ["r²SCAN single point with independent-particle optics (8 atoms, 500 k-points, 116 bands, k·p interpolation between the k-points): 85 s on 4 vCPUs (Intel Xeon)."]}}